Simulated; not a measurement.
{"formula": "CuP3O8", "space_group": "C2/m", "property": "electric field gradients and quadrupole couplings", "method": {"name": "r²SCAN", "program": "dft", "known_error": "In our tests on 74 crystals, 83 quadrupole couplings of various elements lay typically 10% from the measured ones, and within 25% four times in five, though small ones can be far off."}, "notes": ["The gradients are for atoms at rest. Vzz is the tensor's principal value of largest size. A coupling is the size of eQVzz/h, for the isotope's tabulated quadrupole moment Q (Stone, IAEA, INDC(NDS)-0833, 2021). A site's number counts its element's sites in the structure's order.", "The remaining notes are on the crystal's structure and ground state.", "r²SCAN binds monovalent Cu in oxides too weakly against divalent Cu and the metal, by about 0.1 eV for each Cu atom in our test against measurement. So it makes Cu₂O unstable against CuO and Cu, though the real one is stable.", "r²SCAN puts Cu's and Ag's filled d levels too high, so such a compound's gap is typically 0.8 to 1.5 eV too narrow, and can close."], "caution": "The crystal's structure or ground state is in some doubt; see the notes after the results.", "structure": {"cell": {"a": 7.655, "b": 4.846, "c": 8.036, "beta": 100.86}, "sites": [["Cu", "2a", 0, 0, 0], ["P", "2c", 0, 0, 0.5], ["P", "4i", 0.3156, 0, 0.3164], ["O", "4i", 0.2056, 0, 0.4593], ["O", "4i", 0.2182, 0, 0.1395], ["O", "8j", 0.0597, 0.2438, 0.6523]], "relaxed_in": "r²SCAN", "starting_structure": "a calculated one from the Open Quantum Materials Database"}, "values": {"sites": {"Cu": {"Vzz_1e21_V_per_m2": -8.14, "asymmetry": 0.14, "Vzz_axis": "towards a neighbouring O", "isotope": "63Cu", "quadrupole_coupling_size_MHz": 43.3, "highest_NQR_line_MHz": 21.7}, "P1": {"Vzz_1e21_V_per_m2": 0.87, "asymmetry": 0.13}, "P2": {"Vzz_1e21_V_per_m2": -4.6, "asymmetry": 0.4}, "O1": {"Vzz_1e21_V_per_m2": 15.7, "asymmetry": 0.33, "isotope": "17O", "quadrupole_coupling_size_MHz": 9.73, "highest_NQR_line_MHz": 2.86}, "O2": {"Vzz_1e21_V_per_m2": 10.1, "asymmetry": 0.29, "isotope": "17O", "quadrupole_coupling_size_MHz": 6.23, "highest_NQR_line_MHz": 1.84}, "O3": {"Vzz_1e21_V_per_m2": 15.1, "asymmetry": 0.37, "isotope": "17O", "quadrupole_coupling_size_MHz": 9.33, "highest_NQR_line_MHz": 2.73}}}, "ground_state": {"method": "r²SCAN", "program": "dft", "energy_above_hull_meV_per_atom": 77, "magnetic_order": "none"}, "notes_on_the_results": {"notes": ["By Löwdin's projections, Cu's d orbitals hold 9.73 electrons, and dxy + dx²−y² − (dxz + dyz)/2 − dz² is +0.25, with z along the axis of Vzz. These counts move charge from anions to cations, so they compare only between sites with like neighbours, and to about 0.03 electron. A positive imbalance makes Vzz more positive, but uneven p orbitals, which aren't counted, often outweigh it.", "The remaining notes are on the crystal's structure and ground state.", "The crystal's relaxation moved far from the starting structure."]}, "run_times": {"this_property": ["r²SCAN single point with electric field gradients (12 atoms, 256 k-points): 17 s on 4 vCPUs (AMD EPYC).", "r²SCAN single point (12 atoms, 256 k-points): 21 s on 4 vCPUs (AMD EPYC).", "Together these used 2.5 vCPU-minutes."]}}